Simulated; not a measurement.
{"formula": "HfCo5", "space_group": "P6/mmm", "property": "electric field gradients and quadrupole couplings", "method": {"name": "r²SCAN", "program": "dft", "known_error": "In our tests on 74 crystals, none a known magnet or with a U, 83 quadrupole couplings lay typically 10% from the measured ones, but small ones can be far off, and in four salts with nearly degenerate d orbitals Fe's Mössbauer splittings were mostly 1.6 to 3 times too large."}, "notes": ["The gradients are for atoms at rest. Vzz is the tensor's principal value of largest size. A coupling is the size of eQVzz/h, for the isotope's tabulated quadrupole moment Q (Stone, IAEA, INDC(NDS)-0833, 2021). A site's number counts its element's sites in the structure's order.", "Spin–orbit coupling is left out, which can move the gradients at and beside Hf. In our tests it moved some heavy elements' by next to nothing, and Bi's in Bi₂Se₃ by over half.", "The gradients are those of the magnetic state, whose order, uneven filling of the orbitals or slight distortion can give a site a gradient or an asymmetry that the structure's symmetry forbids. Where it makes a site's atoms differ, the largest is given. An NQR line leaves out the hyperfine field of that order, which would split it.", "The remaining notes are on the crystal's structure and ground state.", "r²SCAN puts the magnetic metals Cr, Fe and Co too low in energy beside many of their compounds, so one that has been made can seem unstable, most of all where that element is among its competing phases.", "r²SCAN can give a metal moments that are too large, or that the real one lacks, and can choose the wrong order."], "caution": "Some of these results are doubtful; see the notes after them.", "values": {"sites": {"Hf": {"Vzz_1e21_V_per_m2": 29.2, "asymmetry": 0.0, "isotope": "177Hf", "quadrupole_coupling_size_MHz": 2383, "highest_NQR_line_MHz": 511}, "Co1": {"Vzz_1e21_V_per_m2": 0.19, "asymmetry": 0.0, "Vzz_axis": "along c", "isotope": "59Co", "quadrupole_coupling_size_MHz": 1.94, "highest_NQR_line_MHz": 0.416}, "Co2": {"Vzz_1e21_V_per_m2": 7.32, "asymmetry": 0.7, "Vzz_axis": "at right angles to c", "isotope": "59Co", "quadrupole_coupling_size_MHz": 74.3, "highest_NQR_line_MHz": 15.1}}}, "structure": {"cell": {"a": 4.728, "c": 3.953}, "sites": [["Hf", "1a", 0, 0, 0], ["Co", "2c", "1/3", "2/3", 0], ["Co", "3g", 0.5, 0, 0.5]], "relaxed_in": "r²SCAN", "starting_structure": "a calculated one from the Alexandria database"}, "ground_state": {"method": "r²SCAN", "program": "dft", "energy_above_hull_meV_per_atom": 90, "magnetic_order": "ferromagnetic"}, "notes_on_the_results": {"notes": ["By Löwdin's projections, Co1's d orbitals hold 7.80 electrons, and dxy + dx²−y² − (dxz + dyz)/2 − dz² is +0.15, with z along the axis of Vzz; Co2's d orbitals hold 7.74 electrons, and dxy + dx²−y² − (dxz + dyz)/2 − dz² is +0.06, with z along the axis of Vzz. These counts move charge from anions to cations, so they compare only between sites with like neighbours, and to about 0.03 electron. A positive imbalance makes Vzz more positive, but uneven p orbitals, which aren't counted, often outweigh it.", "At Hf, a coarser mesh of k-points may change the gradient by up to a quarter, or by 0.04 × 10²¹ V/m² where it is small.", "The remaining notes are on the crystal's structure and ground state.", "Another structure of this formula, one built by analogy in space group F-43m, lies 44 meV per atom below the crystal."]}, "run_times": {"this_property": ["r²SCAN single point with electric field gradients, 2 runs (6 atoms, spin-polarised): 39 s (6,069 k-points) and 44 s (3,136 k-points) on 16 vCPUs (Intel Xeon).", "r²SCAN single point (6 atoms, 1,573 k-points, spin-polarised): 2.2 min on 4 vCPUs (Intel Xeon).", "Together these used 31 vCPU-minutes."]}}